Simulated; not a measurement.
{"formula": "Fe4Al13", "space_group": "C2/m", "property": "a calculation that gave no result", "of": "relaxed structure and ground state", "method": {"name": "OFR2", "program": "VASP 6.6.1", "in_general": "The crystal is relaxed with density functional theory in VASP, a plane-wave PAW code, using OFR2, a meta-GGA functional that takes the density's Laplacian in place of the orbitals' kinetic energy, with spin. DFT starts from a learned potential's guess (PET-MAD or PET-OMat) where that lies near the starting structure, and from the starting structure too where the guess goes far. A few collinear magnetic orders are tried wherever a moment survives, and the relaxation keeps the starting symmetry unless such an order lowers it. All this is at 0 K, for perfectly ordered crystals, without zero-point energy, spin–orbit coupling, a Hubbard U or long-range dispersion forces. VASP gives the energies, forces and stresses, and our own optimiser moves the atoms and the cell, with the stress corrected for the finite cutoff. In our tests 14 of 17 magnets with up to four atoms gave a result, for 4 to 38 core-hours each, and most larger ones hadn't after three hours on 16 CPUs. Its stress missed its energy's slope by enough to move the volumes of elemental H, Mn and Fe by 4 to 5%, and its forces on Zr were noisy by up to 0.08 eV/Å. Two elements that it doesn't take here converged in it to energies that seem too low by over 0.1 eV per atom, and a compound could do the same."}, "notes": ["Its times may leave out other runs that it had begun."], "structure": {"relaxed_in": null, "starting_structure": "a calculated one from the Materials Project", "before_relaxation": {"space_group": "C2/m", "cell": {"a": 15.302, "b": 7.987, "c": 12.301, "beta": 107.75}, "sites": [["Fe", "4i", 0.0967, 0, 0.5145], ["Fe", "4i", 0.0979, 0, 0.8763], ["Fe", "4i", 0.4092, 0, 0.5121], ["Fe", "4i", 0.4154, 0, 0.118], ["Fe", "8j", 0.1806, 0.2944, 0.2231], ["Al", "2a", 0, 0, 0], ["Al", "4h", 0, 0.251, 0.5], ["Al", "4i", 0.0206, 0, 0.6709], ["Al", "4i", 0.1748, 0, 0.2184], ["Al", "4i", 0.1942, 0, 0.7283], ["Al", "4i", 0.2599, 0, 0.544], ["Al", "4i", 0.263, 0, 0.9627], ["Al", "4i", 0.4147, 0, 0.7135], ["Al", "4i", 0.426, 0, 0.9202], ["Al", "4i", 0.434, 0, 0.3266], ["Al", "8j", 0.0072, 0.2342, 0.1689], ["Al", "8j", 0.1318, 0.2133, 0.3906], ["Al", "8j", 0.1376, 0.2186, 0.0223], ["Al", "8j", 0.1778, 0.2797, 0.8352], ["Al", "8j", 0.1853, 0.2827, 0.6111]]}}, "notes_on_the_results": {"notes": ["The electrons did not reach self-consistency."]}, "run_times": {"this_calculation": ["The learned potential PET-OMat, first guess at the structure, which DFT may not use (51 atoms): 12 s on 4 vCPUs (AMD EPYC).", "VASP, OFR2 single point (51 atoms, 15 k-points, spin-polarised, light settings): 35 min on 16 vCPUs (AMD EPYC).", "The learned potential PET-OMat, finite-difference Hessian to precondition DFT's relaxation (51 atoms): 16 s on 4 vCPUs (AMD EPYC).", "VASP, OFR2 relaxation, with its SCF unconverged, 2 runs (51 atoms, 30 k-points, spin-polarised): 3.1 to 3.2 h each on 32 vCPUs (AMD EPYC).", "VASP, check of an input that wasn't run, unfinished: 1 s on 32 vCPUs (AMD EPYC).", "Together these used 209 vCPU-hours."]}}